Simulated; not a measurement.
{"material": "amorphous SiO₂/largely crystalline HfO₂ with an oxide layer of 75% Al and 25% Li", "family": "dipole layers between amorphous silica and largely crystalline hafnia", "design": {"dopant": "Al", "codopant": "Li", "share": 25}, "added_cations_1e14_per_cm2": {"Al": 5.44, "Li": 1.81}, "method": "Learned potentials made this structure. NEP89 quenched the two films, and PET-MAD relaxed them, and then, with every mass set to 25 u, melted the middle of the stack at 5000 K, held it at 3200 K for 4.5 ps, cooled it to 1400 K in 9 ps and then to 100 K, and relaxed it. r²SCAN at 500 eV (PAW, Γ point, dipole correction) then relaxed it for up to 12 steps, towards 0.12 eV/Å. Atoms tagged 0 stayed where the potentials put them, and those tagged 2 moved as one body. The undoped stacks' and crystalline oxides' values were calculated beforehand in the DFT code, with the same PAW files. A threshold shift is the vacuum step of a blank, which is the same stack with a layer of HfO₂, less this stack's.", "check_against_measurements": "This method missed its check: for six elements, differences between mean shifts were 0.32 V off, where 0.25 was allowed and predicting no change gives 0.44. That supports a large change's direction, and not its size. The other quantities are unchecked. Measured with Al alone, in other stacks: +40 mV for each 10¹⁴/cm² (Suarez-Segovia et al., IEEE Electron Device Letters), and +0.12 V for 0.56 nm of its oxide (Zheng et al., IEEE Transactions on Electron Devices, 2022). No measured shift was compared for Li.", "limits": "There is no silicon channel, gate metal or fixed charge, and the layer was put at the interface by hand. The potentials have no explicit long-range electrostatics. PET-MAD's energies favour large dipoles more than r²SCAN's do, so it probably exaggerates differences between layers. The slab's free faces can set its gap. The melt's height is fixed by an assumed volume for each oxide, which the added thickness mostly repeats.", "note": "This is one small glass. Its step scatters from glass to glass by 0.6 to 1.2 V, depending on the layer, so only the mean of many is a prediction. A state's shares are as the DFT code divides it among the atoms, and another division would give other shares.", "zero_of_the_shifts": "The blank only adds HfO₂ to HfO₂, which should shift nothing, yet its vacuum step lies 0.26 ± 0.05 V from that of the stack with no layer, for an unknown cause. So the zero of these shifts is unsure by about that much, and those from the blank were mostly more negative than the measured ones.", "threshold_shift_of_all_cells_V": {"mean": -0.305, "standard_error": 0.081, "cells": 128, "mean_from_the_stack_with_no_layer": -0.041}, "r2SCAN": {"vacuum_step_hafnia_less_silica_eV": 0.174, "slab_gap_eV": 3.921, "highest_filled_state_shares": {"O": 0.95, "Si": 0.0, "Hf": 0.05, "Al": 0.0, "Li": 0.0}, "lowest_empty_state_shares": {"O": 0.69, "Si": 0.23, "Hf": 0.04, "Al": 0.01, "Li": 0.03}, "threshold_shift_V": -1.876, "largest_force_left_eV_per_angstrom": 0.304, "dopants": {"Al": {"effective_coordination_number": 4.01, "oxygen_bond_angstrom": 1.782, "share_of_its_oxygens_on_Si": 0.45, "share_of_its_oxygens_on_Hf": 0.55}, "Li": {"effective_coordination_number": 3.23, "oxygen_bond_angstrom": 2.071, "share_of_its_oxygens_on_Si": 0.67, "share_of_its_oxygens_on_Hf": 0.44}}, "Si_O_Si_bridges": 41, "oxygens_on_one_Si": 14, "O_O_bonds": 0}, "structure_from_the_learned_potentials": {"cell_angstrom": [10.5, 10.5, 28.0], "elements": "O O O O O Si Si Si Si O Si Si O O O O O O O O Si Si O O Si Si O O O O Si O O Si Si O O Si O O Si Si Si Si O Si O O O O O O Si Si O O O Si O O O O O Si O O O O O Si O O Hf O Hf Hf Hf Hf O O O O O O O O O O O Hf O O O O O O O O O O O O O O Hf Hf Hf O O O O O Hf Hf Hf O O O O O Hf Hf Hf Hf Hf Hf O Hf O Hf Hf O O O O O Hf Hf O O Hf O O O Al Li Li O Al O O Al O O O O O O Al Al O Al", "tags": "011010011110010011100101011000111100001111111011100001110000000000111001221111211121211221222121121212211212212121211212122122221122111121222112111111111111111111", "positions_angstrom": [[1.5, 6.109, 8.543], [10.22, 6.222, 12.005], [8.434, 1.722, 12.096], [9.453, 1.032, 5.216], [8.685, 9.532, 14.618], [4.208, 8.184, 6.222], [9.647, 2.476, 6.011], [9.888, 7.738, 11.508], [10.056, 9.854, 13.882], [4.522, 10.299, 11.11], [8.169, 4.666, 9.37], [3.072, 6.487, 8.41], [7.533, 4.379, 7.913], [9.649, 5.327, 9.196], [8.498, 3.562, 5.598], [2.8, 2.696, 7.536], [9.868, 3.756, 13.099], [0.478, 2.29, 11.388], [5.665, 7.399, 11.256], [9.347, 2.106, 7.574], [7.524, 4.675, 6.326], [0.26, 5.174, 13.152], [7.769, 8.031, 7.655], [2.197, 1.72, 9.762], [6.704, 9.218, 7.685], [0.045, 6.66, 8.849], [8.293, 7.872, 11.223], [3.265, 4.152, 5.451], [8.193, 6.123, 5.942], [9.105, 8.671, 5.415], [2.042, 1.698, 11.401], [5.728, 1.617, 14.553], [9.091, 0.745, 9.731], [8.012, 1.698, 10.548], [9.963, 10.041, 5.728], [0.976, 9.902, 5.208], [5.645, 8.907, 6.5], [2.952, 1.328, 8.4], [6.207, 9.578, 13.468], [3.015, 2.641, 12.257], [7.124, 6.792, 11.428], [4.147, 6.828, 11.481], [9.89, 2.222, 12.609], [5.267, 0.099, 14.277], [0.057, 7.786, 10.014], [2.338, 2.895, 5.979], [6.531, 1.226, 10.242], [3.573, 6.535, 9.971], [7.284, 5.562, 10.356], [3.351, 7.867, 7.575], [0.69, 3.065, 5.847], [9.98, 10.101, 7.35], [4.397, 5.188, 6.089], [5.377, 0.117, 9.844], [5.989, 9.278, 9.138], [7.268, 6.254, 12.979], [5.934, 4.643, 5.886], [2.359, 10.478, 5.824], [3.961, 5.355, 7.658], [3.424, 9.337, 5.402], [2.252, 0.192, 7.456], [2.692, 1.472, 5.229], [4.458, 0.77, 8.664], [8.807, 7.499, 6.548], [10.143, 7.243, 7.411], [4.354, 6.725, 5.475], [1.944, 0.189, 11.918], [7.183, 4.387, 14.489], [8.418, 3.198, 10.019], [9.003, 0.622, 8.132], [7.481, 0.161, 7.702], [10.284, 8.923, 12.538], [3.728, 4.815, 22.363], [4.878, 3.064, 22.788], [6.962, 8.444, 15.081], [6.331, 3.103, 15.817], [7.903, 8.055, 18.672], [2.019, 1.019, 15.001], [10.128, 3.074, 22.792], [6.907, 10.079, 19.105], [5.516, 6.846, 14.934], [4.007, 9.924, 18.929], [2.436, 3.072, 22.738], [9.585, 8.566, 17.629], [5.198, 4.815, 20.974], [6.192, 1.386, 17.229], [9.458, 0.88, 18.054], [5.197, 8.317, 20.971], [10.124, 10.073, 22.786], [5.412, 10.075, 17.628], [7.682, 10.071, 22.737], [7.724, 8.321, 20.78], [5.199, 1.318, 20.969], [8.13, 3.206, 16.881], [2.433, 10.068, 22.734], [0.498, 4.658, 16.818], [10.129, 5.783, 14.508], [2.477, 1.324, 20.779], [1.208, 9.914, 19.063], [2.475, 8.322, 20.774], [0.522, 1.584, 16.293], [4.875, 10.067, 22.784], [4.872, 6.565, 22.786], [5.97, 4.724, 17.071], [4.456, 6.018, 16.517], [1.063, 10.074, 21.261], [0.462, 10.148, 17.257], [7.726, 4.82, 20.782], [10.124, 6.57, 22.788], [4.155, 7.519, 17.7], [7.681, 6.574, 22.737], [3.173, 4.557, 17.541], [6.316, 3.068, 21.262], [7.677, 1.579, 18.69], [1.066, 3.074, 21.263], [8.185, 6.932, 15.634], [2.59, 0.166, 16.581], [7.728, 1.323, 20.781], [6.614, 6.541, 19.147], [7.685, 3.071, 22.739], [0.068, 6.722, 17.252], [3.726, 8.316, 22.36], [8.976, 8.32, 22.365], [7.484, 4.702, 18.594], [6.312, 6.567, 21.262], [8.979, 4.82, 22.366], [2.432, 6.572, 22.73], [3.731, 1.317, 22.362], [1.379, 6.407, 18.952], [10.218, 2.889, 17.666], [6.314, 10.069, 21.262], [10.447, 8.322, 20.975], [8.949, 3.243, 19.158], [1.171, 3.276, 19.056], [10.351, 1.027, 13.623], [1.466, 8.207, 17.03], [8.98, 1.323, 22.366], [2.706, 8.496, 18.704], [10.449, 1.326, 20.975], [2.477, 4.817, 20.777], [1.061, 6.571, 21.259], [6.397, 3.115, 19.217], [4.432, 5.485, 12.45], [10.447, 4.821, 20.973], [3.363, 9.713, 12.224], [0.055, 2.831, 9.579], [2.214, 7.968, 15.252], [0.84, 9.678, 14.888], [5.722, 5.447, 13.802], [5.236, 9.722, 15.669], [6.779, 8.579, 17.122], [3.232, 3.984, 13.435], [3.271, 7.969, 12.221], [9.014, 6.196, 18.378], [2.638, 6.075, 15.573], [1.813, 4.977, 13.064], [2.361, 3.099, 14.936], [4.649, 4.257, 14.653], [2.111, 4.463, 16.062], [8.368, 5.693, 14.47], [3.672, 0.045, 13.816], [2.156, 4.732, 18.957]]}, "structure_after_r2SCAN": {"cell_angstrom": [10.5, 10.5, 28.0], "elements": "O O O O O Si Si Si Si O Si Si O O O O O O O O Si Si O O Si Si O O O O Si O O Si Si O O Si O O Si Si Si Si O Si O O O O O O Si Si O O O Si O O O O O Si O O O O O Si O O Hf O Hf Hf Hf Hf O O O O O O O O O O O Hf O O O O O O O O O O O O O O Hf Hf Hf O O O O O Hf Hf Hf O O O O O Hf Hf Hf Hf Hf Hf O Hf O Hf Hf O O O O O Hf Hf O O Hf O O O Al Li Li O Al O O Al O O O O O O Al Al O Al", "tags": "011010011110010011100101011000111100001111111011100001110000000000111001221111211121211221222121121212211212212121211212122122221122111121222112111111111111111111", "positions_angstrom": [[1.5, 6.109, 8.543], [10.13, 5.944, 11.946], [8.278, 1.544, 12.082], [9.453, 1.032, 5.216], [8.731, 9.139, 14.996], [4.208, 8.184, 6.222], [9.647, 2.476, 6.011], [9.843, 7.502, 11.537], [9.962, 9.526, 14.013], [4.457, 10.184, 11.09], [8.15, 4.615, 9.395], [3.072, 6.487, 8.41], [7.533, 4.379, 7.913], [9.604, 5.314, 9.174], [8.498, 3.562, 5.598], [2.8, 2.696, 7.536], [9.718, 3.451, 13.139], [0.326, 1.969, 11.43], [5.679, 7.376, 11.182], [9.347, 2.106, 7.574], [7.524, 4.675, 6.326], [0.104, 4.881, 13.11], [7.769, 8.031, 7.655], [2.109, 1.661, 9.745], [6.704, 9.218, 7.685], [0.034, 6.624, 8.848], [8.277, 7.707, 11.194], [3.265, 4.152, 5.451], [8.193, 6.123, 5.942], [9.105, 8.671, 5.415], [1.877, 1.374, 11.365], [5.753, 1.213, 14.344], [9.06, 0.705, 9.726], [7.943, 1.637, 10.526], [9.963, 10.041, 5.728], [0.976, 9.902, 5.208], [5.645, 8.907, 6.5], [2.952, 1.328, 8.4], [6.213, 9.158, 13.426], [2.799, 2.21, 12.36], [7.074, 6.689, 11.486], [4.192, 6.73, 11.425], [9.742, 1.91, 12.653], [5.194, -0.274, 14.135], [0.063, 7.678, 10.081], [2.338, 2.895, 5.979], [6.464, 1.182, 10.217], [3.598, 6.504, 9.925], [7.254, 5.412, 10.456], [3.351, 7.867, 7.575], [0.69, 3.065, 5.847], [9.98, 10.101, 7.35], [4.397, 5.188, 6.089], [5.328, 0.057, 9.847], [5.969, 9.251, 9.12], [7.197, 6.233, 13.076], [5.934, 4.643, 5.886], [2.359, 10.478, 5.824], [3.961, 5.355, 7.658], [3.424, 9.337, 5.402], [2.252, 0.192, 7.456], [2.692, 1.472, 5.229], [4.458, 0.77, 8.664], [8.807, 7.499, 6.548], [10.143, 7.243, 7.411], [4.354, 6.725, 5.475], [1.792, -0.186, 11.664], [6.908, 4.1, 14.323], [8.404, 3.127, 10.013], [9.003, 0.622, 8.132], [7.481, 0.161, 7.702], [10.172, 8.584, 12.697], [2.984, 4.275, 22.326], [4.134, 2.524, 22.751], [6.66, 7.976, 15.075], [6.04, 2.704, 15.666], [7.104, 7.51, 18.685], [1.928, 0.649, 15.233], [9.384, 2.534, 22.755], [6.151, 9.534, 19.033], [5.26, 6.401, 14.931], [3.341, 9.268, 18.951], [1.692, 2.532, 22.701], [8.797, 8.086, 17.76], [4.455, 4.275, 20.937], [5.698, 0.908, 17.119], [8.714, 0.417, 17.76], [4.454, 7.777, 20.934], [9.381, 9.533, 22.75], [4.633, 9.573, 17.482], [6.939, 9.531, 22.7], [6.981, 7.781, 20.743], [4.455, 0.778, 20.932], [7.77, 2.933, 16.658], [1.689, 9.529, 22.697], [-0.022, 4.234, 16.77], [9.927, 5.526, 14.432], [1.733, 0.784, 20.742], [0.511, 9.397, 18.864], [1.732, 7.782, 20.738], [0.353, 0.98, 16.522], [4.131, 9.528, 22.747], [4.129, 6.026, 22.749], [5.473, 4.226, 16.966], [4.065, 5.685, 16.511], [0.32, 9.534, 21.224], [-0.423, 9.553, 17.122], [6.982, 4.28, 20.745], [9.38, 6.03, 22.751], [3.387, 7.373, 17.252], [6.937, 6.034, 22.7], [2.636, 4.311, 17.633], [5.573, 2.528, 21.225], [6.984, 0.99, 18.669], [0.323, 2.534, 21.226], [8.037, 6.437, 15.749], [3.061, 0.045, 16.552], [6.984, 0.783, 20.744], [5.809, 5.961, 19.084], [6.941, 2.531, 22.702], [-0.833, 6.245, 17.09], [2.982, 7.777, 22.323], [8.232, 7.78, 22.328], [6.851, 4.16, 18.582], [5.569, 6.027, 21.226], [8.235, 4.28, 22.329], [1.688, 6.032, 22.693], [2.987, 0.777, 22.326], [0.726, 5.975, 18.976], [9.638, 2.374, 17.583], [5.57, 9.529, 21.225], [9.704, 7.782, 20.938], [8.302, 2.645, 19.047], [0.507, 2.832, 19.0], [10.11, 0.682, 13.656], [0.64, 7.659, 16.881], [8.236, 0.783, 22.329], [1.937, 7.959, 18.65], [9.705, 0.786, 20.938], [1.733, 4.277, 20.74], [0.318, 6.031, 21.222], [5.75, 2.57, 19.156], [4.515, 5.375, 12.261], [9.703, 4.282, 20.936], [3.258, 9.51, 12.142], [0.038, 2.63, 9.641], [1.87, 7.425, 15.435], [0.822, 9.401, 14.934], [5.448, 5.071, 13.724], [5.135, 9.326, 15.496], [6.073, 7.902, 17.064], [2.857, 3.474, 13.586], [3.252, 7.785, 12.189], [8.297, 5.684, 18.422], [2.411, 5.535, 15.416], [1.642, 4.589, 12.976], [1.999, 2.743, 15.049], [4.401, 3.784, 14.428], [1.65, 4.125, 16.144], [8.154, 5.339, 14.391], [3.581, -0.225, 13.722], [1.461, 4.316, 18.946]]}, "run_times": ["melt and quench of 2 cells with the learned potential PET-MAD, 64 runs (162 atoms): 2,732 to 5,122 s each on 4 vCPUs (AMD EPYC, Intel Xeon).", "r²SCAN relaxation, 128 runs (162 atoms): 128 to 1,038 s each on 16 vCPUs (AMD EPYC, Intel Xeon).", "HSE06 single point, 4 runs (162 atoms): 562 to 957 s each on 16 vCPUs (AMD EPYC, Intel Xeon)."]}